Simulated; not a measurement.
{"series": "XPS lines: interstitial H in a stack of Al₂O₃ on GaN(0001), by its depth at interface 1, the Ga face, (0001), of GaN under Al₂O₃", "what_changes": "its depth. The atom with the hole differs too, as each member says", "about": "These values are gathered from the members' own records, and the series may have further members that aren't given here. A pair of members is compared in the methods that have both. The methods disagree on it if two put it in opposite orders, each by more than any stated margin, and it's otherwise too close to tell if one is within that margin. Signs are counted likewise. A percentage is null where the mean size is within the margin. Agreement between methods doesn't show that they're right.", "quantities": [{"quantity": "the change that the defect makes in an atom's Ga 2p binding energy, in eV, with the defect in charge −1", "methods_and_checks": ["XPS binding energies by ΔSCF in VASP 6.6.1, with plane waves to 420 eV and PAW potentials, in the screened hybrid HSE06, the meta-GGA r²SCAN and the GGA PBEsol, each self-consistent. A binding energy is the total energy with one core electron taken from one atom, less the ground state's, with the atoms held. The valence electrons relax about the hole. The hole is spherical and has no spin, and the other core electrons are frozen, so there are no multiplets, spin–orbit splittings, satellites or widths. The structures were relaxed beforehand in our DFT code's HSE06. The runs have the one k-point (¼, ¼, ¼). The electron leaves the cell, and the hole's periodic images are removed by this study's own solution of Komsa and Pasquarello's model, with the layers' calculated optical permittivities. That leaves a lone hole at its nearest interface, with the thick layer on each side going on for ever, and with any layer of under 8.5 Å between them as it is. No layer has free carriers. The defect has the lowest form that a search found near its site, from starts that were built by rule or proposed by learned potentials. It's named as it was built, and its bonds show what it became. Only a few of the added and near atoms have a hole. Most near ones were picked for a bond to an added atom or for the largest change of their potential in our DFT code, so they aren't typical. Each charge has the spin that a search for lower electronic states found in our DFT code, and keeps it with the hole. Of the charges that stayed at the defect, those given are up to three that HSE06 has lowest as the Fermi level crosses the gap of GaN, with the one at its top, and the neutral one of a bare O vacancy. None under −4 was tried, and those over +4 only for some impurities and added protons. The defect's own images are removed by that model too, with static permittivities, and its cell is lined up with the clean stack at the far atoms. Each binding energy is calculated as a difference from the same line in a gas. A shift uses no measured value. The valence edge of GaN is its bulk's, at the layer's middle in the clean stack, in each functional's own bands, and a crystal's includes spin–orbit coupling. Its distance from this cell's last filled level is our DFT code's, with r²SCAN's for PBEsol. A measurement from the Fermi level is higher by that level's height over the edge. Against measurements, this study's HSE06 values (r²SCAN's at metals) were off on average by 0.32 eV (28.4%) in 55 shifts of atoms at interfaces or defects (with the right sign in 50 of the 51 of 0.3 eV or more), 0.33 eV (12.1%) in 16 shifts between layers (with the right sign in 16 of the 16 of 0.3 eV or more) and 0.42 eV (42% of a typical shift of 1 eV) in 38 lines counted from another element's or from a metal's Fermi level. Our marks are 25% with nine right signs in ten for each of the first two groups, and 0.5 eV for the third. By those, the first misses. Without GeO₂'s values, whose miss led us to change Ge's PAW file, the first group was 0.29 eV (26.6%) off, and the first misses. 49 more measured values have no calculated one. A measured peak's assignment to a bonding is itself often inferred, and some were measured on another shell, as Ga's and Ge's 3d. Of the shifts in the first two groups, Ga's 6 were 0.39 eV (55%) off, too small. As a test of the frozen core, HSE06's shifts between gas molecules were set against all-electron ΔSCF in PySCF: Ga 2p was, on average over 2 shifts, 0.08 eV (5%) too large. Each value is one atom's, in one small model, and atoms of one bonding differ by a few tenths of an eV in a glass. The core is frozen but for the hole."], "members": [{"member": "interstitial H, 2.7 Å into the GaN from interface 1: Ga106, bonded to the added H, with bonds to four N and one H", "HSE06": -0.72, "r²SCAN": -0.72, "PBEsol": -0.69}, {"member": "interstitial H, 2.7 Å into the GaN from interface 1: Ga137, 2.6 Å from the defect's centre, with bonds to three N and one O", "HSE06": -0.4, "r²SCAN": -0.38, "PBEsol": -0.36}, {"member": "interstitial H, 0.1 Å into the amorphous Al₂O₃ from interface 1: Ga110, 4.0 Å from the defect's centre, with bonds to four N", "HSE06": -0.58, "r²SCAN": -0.56, "PBEsol": -0.53}, {"member": "interstitial H, 0.1 Å into the amorphous Al₂O₃ from interface 1: Ga139, bonded to the added H, with bonds to three N, one H and one O", "HSE06": -0.83, "r²SCAN": -0.82, "PBEsol": -0.81}], "agreement": {"margin": 0.1, "all methods": {"on_each_member's_sign": {"agree": 4, "disagree": 0}, "on_each_pair's_order": {"agree": 5, "disagree": 0, "too_close_to_tell": 1}}, "r²SCAN against HSE06": {"on_each_member's_sign": {"agree": 4, "disagree": 0}, "on_each_pair's_order": {"agree": 5, "disagree": 0, "too_close_to_tell": 1}, "mean_difference": 0.0125, "mean_absolute_difference_as_percent_of_the_mean_size": 2.0, "mean_absolute_difference_in_changes_between_members_as_percent_of_their_mean_size": 4.9}, "PBEsol against HSE06": {"on_each_member's_sign": {"agree": 4, "disagree": 0}, "on_each_pair's_order": {"agree": 6, "disagree": 0}, "mean_difference": 0.035, "mean_absolute_difference_as_percent_of_the_mean_size": 5.5, "mean_absolute_difference_in_changes_between_members_as_percent_of_their_mean_size": 7.0}}}, {"quantity": "the change that the defect makes in an atom's N 1s binding energy, in eV, with the defect in charge −1", "methods_and_checks": ["XPS binding energies by ΔSCF in VASP 6.6.1, with plane waves to 420 eV and PAW potentials, in the screened hybrid HSE06, the meta-GGA r²SCAN and the GGA PBEsol, each self-consistent. A binding energy is the total energy with one core electron taken from one atom, less the ground state's, with the atoms held. The valence electrons relax about the hole. The hole is spherical and has no spin, and the other core electrons are frozen, so there are no multiplets, spin–orbit splittings, satellites or widths. The structures were relaxed beforehand in our DFT code's HSE06. The runs have the one k-point (¼, ¼, ¼). The electron leaves the cell, and the hole's periodic images are removed by this study's own solution of Komsa and Pasquarello's model, with the layers' calculated optical permittivities. That leaves a lone hole at its nearest interface, with the thick layer on each side going on for ever, and with any layer of under 8.5 Å between them as it is. No layer has free carriers. The defect has the lowest form that a search found near its site, from starts that were built by rule or proposed by learned potentials. It's named as it was built, and its bonds show what it became. Only a few of the added and near atoms have a hole. Most near ones were picked for a bond to an added atom or for the largest change of their potential in our DFT code, so they aren't typical. Each charge has the spin that a search for lower electronic states found in our DFT code, and keeps it with the hole. Of the charges that stayed at the defect, those given are up to three that HSE06 has lowest as the Fermi level crosses the gap of GaN, with the one at its top, and the neutral one of a bare O vacancy. None under −4 was tried, and those over +4 only for some impurities and added protons. The defect's own images are removed by that model too, with static permittivities, and its cell is lined up with the clean stack at the far atoms. Each binding energy is calculated as a difference from the same line in a gas, and put on an absolute scale by the measured N 1s at 405.56 eV in NH₃ (as given in Huang, J. Chem. Theory Comput., 20, 7990, 2024). A shift uses no measured value. The valence edge of GaN is its bulk's, at the layer's middle in the clean stack, in each functional's own bands, and a crystal's includes spin–orbit coupling. Its distance from this cell's last filled level is our DFT code's, with r²SCAN's for PBEsol. A measurement from the Fermi level is higher by that level's height over the edge. Against measurements, this study's HSE06 values (r²SCAN's at metals) were off on average by 0.32 eV (28.4%) in 55 shifts of atoms at interfaces or defects (with the right sign in 50 of the 51 of 0.3 eV or more), 0.33 eV (12.1%) in 16 shifts between layers (with the right sign in 16 of the 16 of 0.3 eV or more) and 0.42 eV (42% of a typical shift of 1 eV) in 38 lines counted from another element's or from a metal's Fermi level. Our marks are 25% with nine right signs in ten for each of the first two groups, and 0.5 eV for the third. By those, the first misses. Without GeO₂'s values, whose miss led us to change Ge's PAW file, the first group was 0.29 eV (26.6%) off, and the first misses. 49 more measured values have no calculated one. A measured peak's assignment to a bonding is itself often inferred, and some were measured on another shell, as Ga's and Ge's 3d. As a test of the frozen core, HSE06's shifts between gas molecules were set against all-electron ΔSCF in PySCF: N 1s was, on average over 5 shifts, 0.07 eV (2%) off. Each value is one atom's, in one small model, and atoms of one bonding differ by a few tenths of an eV in a glass. The core is frozen but for the hole."], "members": [{"member": "interstitial H, 2.7 Å into the GaN from interface 1: N121, 2.3 Å from the defect's centre, with bonds to four Ga", "HSE06": -0.7, "r²SCAN": -0.67, "PBEsol": -0.63}, {"member": "interstitial H, 0.1 Å into the amorphous Al₂O₃ from interface 1: N125, 2.5 Å from the defect's centre, with bonds to four Ga", "HSE06": -0.98, "r²SCAN": -0.95, "PBEsol": -0.9}], "agreement": {"margin": 0.1, "all methods": {"on_each_member's_sign": {"agree": 2, "disagree": 0}, "on_each_pair's_order": {"agree": 1, "disagree": 0}}, "r²SCAN against HSE06": {"on_each_member's_sign": {"agree": 2, "disagree": 0}, "on_each_pair's_order": {"agree": 1, "disagree": 0}, "mean_difference": 0.03, "mean_absolute_difference_as_percent_of_the_mean_size": 3.6, "mean_absolute_difference_in_changes_between_members_as_percent_of_their_mean_size": 0.0}, "PBEsol against HSE06": {"on_each_member's_sign": {"agree": 2, "disagree": 0}, "on_each_pair's_order": {"agree": 1, "disagree": 0}, "mean_difference": 0.075, "mean_absolute_difference_as_percent_of_the_mean_size": 8.9, "mean_absolute_difference_in_changes_between_members_as_percent_of_their_mean_size": 3.6}}}, {"quantity": "the change that the defect makes in an atom's Ga 2p binding energy, in eV, with the defect in charge +1", "methods_and_checks": ["XPS binding energies by ΔSCF in VASP 6.6.1, with plane waves to 420 eV and PAW potentials, in the screened hybrid HSE06, the meta-GGA r²SCAN and the GGA PBEsol, each self-consistent. A binding energy is the total energy with one core electron taken from one atom, less the ground state's, with the atoms held. The valence electrons relax about the hole. The hole is spherical and has no spin, and the other core electrons are frozen, so there are no multiplets, spin–orbit splittings, satellites or widths. The structures were relaxed beforehand in our DFT code's HSE06. The runs have the one k-point (¼, ¼, ¼). The electron leaves the cell, and the hole's periodic images are removed by this study's own solution of Komsa and Pasquarello's model, with the layers' calculated optical permittivities. That leaves a lone hole at its nearest interface, with the thick layer on each side going on for ever, and with any layer of under 8.5 Å between them as it is. No layer has free carriers. The defect has the lowest form that a search found near its site, from starts that were built by rule or proposed by learned potentials. It's named as it was built, and its bonds show what it became. Only a few of the added and near atoms have a hole. Most near ones were picked for a bond to an added atom or for the largest change of their potential in our DFT code, so they aren't typical. Each charge has the spin that a search for lower electronic states found in our DFT code, and keeps it with the hole. Of the charges that stayed at the defect, those given are up to three that HSE06 has lowest as the Fermi level crosses the gap of GaN, with the one at its top, and the neutral one of a bare O vacancy. None under −4 was tried, and those over +4 only for some impurities and added protons. The defect's own images are removed by that model too, with static permittivities, and its cell is lined up with the clean stack at the far atoms. Each binding energy is calculated as a difference from the same line in a gas. A shift uses no measured value. The valence edge of GaN is its bulk's, at the layer's middle in the clean stack, in each functional's own bands, and a crystal's includes spin–orbit coupling. Its distance from this cell's last filled level is our DFT code's, with r²SCAN's for PBEsol. A measurement from the Fermi level is higher by that level's height over the edge. Against measurements, this study's HSE06 values (r²SCAN's at metals) were off on average by 0.32 eV (28.4%) in 55 shifts of atoms at interfaces or defects (with the right sign in 50 of the 51 of 0.3 eV or more), 0.33 eV (12.1%) in 16 shifts between layers (with the right sign in 16 of the 16 of 0.3 eV or more) and 0.42 eV (42% of a typical shift of 1 eV) in 38 lines counted from another element's or from a metal's Fermi level. Our marks are 25% with nine right signs in ten for each of the first two groups, and 0.5 eV for the third. By those, the first misses. Without GeO₂'s values, whose miss led us to change Ge's PAW file, the first group was 0.29 eV (26.6%) off, and the first misses. 49 more measured values have no calculated one. A measured peak's assignment to a bonding is itself often inferred, and some were measured on another shell, as Ga's and Ge's 3d. Of the shifts in the first two groups, Ga's 6 were 0.39 eV (55%) off, too small. As a test of the frozen core, HSE06's shifts between gas molecules were set against all-electron ΔSCF in PySCF: Ga 2p was, on average over 2 shifts, 0.08 eV (5%) too large. Each value is one atom's, in one small model, and atoms of one bonding differ by a few tenths of an eV in a glass. The core is frozen but for the hole."], "members": [{"member": "interstitial H, 2.2 Å into the GaN from interface 1: Ga110, 2.0 Å from the defect's centre, with bonds to three N"}, {"member": "interstitial H, 2.2 Å into the GaN from interface 1: Ga139, 2.3 Å from the defect's centre, with bonds to three N and one O", "HSE06": 0.4, "r²SCAN": 0.4}, {"member": "interstitial H, 1.3 Å into the GaN from interface 1: Ga106, 2.4 Å from the defect's centre, with bonds to four N", "HSE06": 0.38, "r²SCAN": 0.38, "PBEsol": 0.35}, {"member": "interstitial H, 1.3 Å into the GaN from interface 1: Ga137, 2.1 Å from the defect's centre, with bonds to two N and two O", "HSE06": 1.01, "r²SCAN": 0.97, "PBEsol": 0.91}]}, {"quantity": "the change that the defect makes in an atom's N 1s binding energy, in eV, with the defect in charge +1", "methods_and_checks": ["XPS binding energies by ΔSCF in VASP 6.6.1, with plane waves to 420 eV and PAW potentials, in the screened hybrid HSE06, the meta-GGA r²SCAN and the GGA PBEsol, each self-consistent. A binding energy is the total energy with one core electron taken from one atom, less the ground state's, with the atoms held. The valence electrons relax about the hole. The hole is spherical and has no spin, and the other core electrons are frozen, so there are no multiplets, spin–orbit splittings, satellites or widths. The structures were relaxed beforehand in our DFT code's HSE06. The runs have the one k-point (¼, ¼, ¼). The electron leaves the cell, and the hole's periodic images are removed by this study's own solution of Komsa and Pasquarello's model, with the layers' calculated optical permittivities. That leaves a lone hole at its nearest interface, with the thick layer on each side going on for ever, and with any layer of under 8.5 Å between them as it is. No layer has free carriers. The defect has the lowest form that a search found near its site, from starts that were built by rule or proposed by learned potentials. It's named as it was built, and its bonds show what it became. Only a few of the added and near atoms have a hole. Most near ones were picked for a bond to an added atom or for the largest change of their potential in our DFT code, so they aren't typical. Each charge has the spin that a search for lower electronic states found in our DFT code, and keeps it with the hole. Of the charges that stayed at the defect, those given are up to three that HSE06 has lowest as the Fermi level crosses the gap of GaN, with the one at its top, and the neutral one of a bare O vacancy. None under −4 was tried, and those over +4 only for some impurities and added protons. The defect's own images are removed by that model too, with static permittivities, and its cell is lined up with the clean stack at the far atoms. Each binding energy is calculated as a difference from the same line in a gas, and put on an absolute scale by the measured N 1s at 405.56 eV in NH₃ (as given in Huang, J. Chem. Theory Comput., 20, 7990, 2024). A shift uses no measured value. The valence edge of GaN is its bulk's, at the layer's middle in the clean stack, in each functional's own bands, and a crystal's includes spin–orbit coupling. Its distance from this cell's last filled level is our DFT code's, with r²SCAN's for PBEsol. A measurement from the Fermi level is higher by that level's height over the edge. Against measurements, this study's HSE06 values (r²SCAN's at metals) were off on average by 0.32 eV (28.4%) in 55 shifts of atoms at interfaces or defects (with the right sign in 50 of the 51 of 0.3 eV or more), 0.33 eV (12.1%) in 16 shifts between layers (with the right sign in 16 of the 16 of 0.3 eV or more) and 0.42 eV (42% of a typical shift of 1 eV) in 38 lines counted from another element's or from a metal's Fermi level. Our marks are 25% with nine right signs in ten for each of the first two groups, and 0.5 eV for the third. By those, the first misses. Without GeO₂'s values, whose miss led us to change Ge's PAW file, the first group was 0.29 eV (26.6%) off, and the first misses. 49 more measured values have no calculated one. A measured peak's assignment to a bonding is itself often inferred, and some were measured on another shell, as Ga's and Ge's 3d. As a test of the frozen core, HSE06's shifts between gas molecules were set against all-electron ΔSCF in PySCF: N 1s was, on average over 5 shifts, 0.07 eV (2%) off. Each value is one atom's, in one small model, and atoms of one bonding differ by a few tenths of an eV in a glass. The core is frozen but for the hole."], "members": [{"member": "interstitial H, 2.2 Å into the GaN from interface 1: N125, bonded to the added H, with bonds to three Ga and one H"}, {"member": "interstitial H, 1.3 Å into the GaN from interface 1: N121, bonded to the added H, with bonds to three Ga and one H", "HSE06": 1.15, "PBEsol": 1.0}]}, {"quantity": "the change that the defect makes in an atom's Al 2p binding energy, in eV, with the defect in charge +1", "methods_and_checks": ["XPS binding energies by ΔSCF in VASP 6.6.1, with plane waves to 420 eV and PAW potentials, in the screened hybrid HSE06, the meta-GGA r²SCAN and the GGA PBEsol, each self-consistent. A binding energy is the total energy with one core electron taken from one atom, less the ground state's, with the atoms held. The valence electrons relax about the hole. The hole is spherical and has no spin, and the other core electrons are frozen, so there are no multiplets, spin–orbit splittings, satellites or widths. The structures were relaxed beforehand in our DFT code's HSE06. The runs have the one k-point (¼, ¼, ¼). The electron leaves the cell, and the hole's periodic images are removed by this study's own solution of Komsa and Pasquarello's model, with the layers' calculated optical permittivities. That leaves a lone hole at its nearest interface, with the thick layer on each side going on for ever, and with any layer of under 8.5 Å between them as it is. No layer has free carriers. The defect has the lowest form that a search found near its site, from starts that were built by rule or proposed by learned potentials. It's named as it was built, and its bonds show what it became. Only a few of the added and near atoms have a hole. Most near ones were picked for a bond to an added atom or for the largest change of their potential in our DFT code, so they aren't typical. Each charge has the spin that a search for lower electronic states found in our DFT code, and keeps it with the hole. Of the charges that stayed at the defect, those given are up to three that HSE06 has lowest as the Fermi level crosses the gap of GaN, with the one at its top, and the neutral one of a bare O vacancy. None under −4 was tried, and those over +4 only for some impurities and added protons. The defect's own images are removed by that model too, with static permittivities, and its cell is lined up with the clean stack at the far atoms. Each binding energy is calculated as a difference from the same line in a gas, and put on an absolute scale by the measured Al 2p at 79.33 eV in Al(C₅H₇O₂)₃ (as given in Schaaf, Lawrence Berkeley Laboratory preprint LBL-4176, 1975, on an old scale that is probably about 0.2 eV low). A shift uses no measured value. The valence edge of GaN is its bulk's, at the layer's middle in the clean stack, in each functional's own bands, and a crystal's includes spin–orbit coupling. Its distance from this cell's last filled level is our DFT code's, with r²SCAN's for PBEsol. A measurement from the Fermi level is higher by that level's height over the edge. Against measurements, this study's HSE06 values (r²SCAN's at metals) were off on average by 0.32 eV (28.4%) in 55 shifts of atoms at interfaces or defects (with the right sign in 50 of the 51 of 0.3 eV or more), 0.33 eV (12.1%) in 16 shifts between layers (with the right sign in 16 of the 16 of 0.3 eV or more) and 0.42 eV (42% of a typical shift of 1 eV) in 38 lines counted from another element's or from a metal's Fermi level. Our marks are 25% with nine right signs in ten for each of the first two groups, and 0.5 eV for the third. By those, the first misses. Without GeO₂'s values, whose miss led us to change Ge's PAW file, the first group was 0.29 eV (26.6%) off, and the first misses. 49 more measured values have no calculated one. A measured peak's assignment to a bonding is itself often inferred, and some were measured on another shell, as Ga's and Ge's 3d. As a test of the frozen core, HSE06's shifts between gas molecules were set against all-electron ΔSCF in PySCF: Al 2p was, on average over 2 shifts, 0.15 eV (12%) off. Each value is one atom's, in one small model, and atoms of one bonding differ by a few tenths of an eV in a glass. The core is frozen but for the hole."], "members": [{"member": "interstitial H, 2.6 Å into the amorphous Al₂O₃ from interface 1: Al178, 3.2 Å from the defect's centre, with bonds to four O", "HSE06": 0.31, "r²SCAN": 0.31, "PBEsol": 0.29}, {"member": "interstitial H, 2.6 Å into the amorphous Al₂O₃ from interface 1: Al218, 2.3 Å from the defect's centre, with bonds to four O", "HSE06": 0.94, "r²SCAN": 0.93, "PBEsol": 0.87}], "agreement": {"margin": 0.1, "all methods": {"on_each_member's_sign": {"agree": 2, "disagree": 0}, "on_each_pair's_order": {"agree": 1, "disagree": 0}}, "r²SCAN against HSE06": {"on_each_member's_sign": {"agree": 2, "disagree": 0}, "on_each_pair's_order": {"agree": 1, "disagree": 0}, "mean_difference": -0.005, "mean_absolute_difference_as_percent_of_the_mean_size": 0.8, "mean_absolute_difference_in_changes_between_members_as_percent_of_their_mean_size": 1.6}, "PBEsol against HSE06": {"on_each_member's_sign": {"agree": 2, "disagree": 0}, "on_each_pair's_order": {"agree": 1, "disagree": 0}, "mean_difference": -0.045, "mean_absolute_difference_as_percent_of_the_mean_size": 7.2, "mean_absolute_difference_in_changes_between_members_as_percent_of_their_mean_size": 7.9}}}, {"quantity": "the change that the defect makes in an atom's O 1s binding energy, in eV, with the defect in charge +1", "methods_and_checks": ["XPS binding energies by ΔSCF in VASP 6.6.1, with plane waves to 420 eV and PAW potentials, in the screened hybrid HSE06, the meta-GGA r²SCAN and the GGA PBEsol, each self-consistent. A binding energy is the total energy with one core electron taken from one atom, less the ground state's, with the atoms held. The valence electrons relax about the hole. The hole is spherical and has no spin, and the other core electrons are frozen, so there are no multiplets, spin–orbit splittings, satellites or widths. The structures were relaxed beforehand in our DFT code's HSE06. The runs have the one k-point (¼, ¼, ¼). The electron leaves the cell, and the hole's periodic images are removed by this study's own solution of Komsa and Pasquarello's model, with the layers' calculated optical permittivities. That leaves a lone hole at its nearest interface, with the thick layer on each side going on for ever, and with any layer of under 8.5 Å between them as it is. No layer has free carriers. The defect has the lowest form that a search found near its site, from starts that were built by rule or proposed by learned potentials. It's named as it was built, and its bonds show what it became. Only a few of the added and near atoms have a hole. Most near ones were picked for a bond to an added atom or for the largest change of their potential in our DFT code, so they aren't typical. Each charge has the spin that a search for lower electronic states found in our DFT code, and keeps it with the hole. Of the charges that stayed at the defect, those given are up to three that HSE06 has lowest as the Fermi level crosses the gap of GaN, with the one at its top, and the neutral one of a bare O vacancy. None under −4 was tried, and those over +4 only for some impurities and added protons. The defect's own images are removed by that model too, with static permittivities, and its cell is lined up with the clean stack at the far atoms. Each binding energy is calculated as a difference from the same line in a gas, and put on an absolute scale by the measured O 1s at 539.9 eV in H₂O (as given in Huang, J. Chem. Theory Comput., 20, 7990, 2024). A shift uses no measured value. The valence edge of GaN is its bulk's, at the layer's middle in the clean stack, in each functional's own bands, and a crystal's includes spin–orbit coupling. Its distance from this cell's last filled level is our DFT code's, with r²SCAN's for PBEsol. A measurement from the Fermi level is higher by that level's height over the edge. Against measurements, this study's HSE06 values (r²SCAN's at metals) were off on average by 0.32 eV (28.4%) in 55 shifts of atoms at interfaces or defects (with the right sign in 50 of the 51 of 0.3 eV or more), 0.33 eV (12.1%) in 16 shifts between layers (with the right sign in 16 of the 16 of 0.3 eV or more) and 0.42 eV (42% of a typical shift of 1 eV) in 38 lines counted from another element's or from a metal's Fermi level. Our marks are 25% with nine right signs in ten for each of the first two groups, and 0.5 eV for the third. By those, the first misses. Without GeO₂'s values, whose miss led us to change Ge's PAW file, the first group was 0.29 eV (26.6%) off, and the first misses. 49 more measured values have no calculated one. A measured peak's assignment to a bonding is itself often inferred, and some were measured on another shell, as Ga's and Ge's 3d. Of the shifts in the first two groups, O's 12 were 0.50 eV (32.1%) off. As a test of the frozen core, HSE06's shifts between gas molecules were set against all-electron ΔSCF in PySCF: O 1s was, on average over 15 shifts, 0.02 eV (1%) off. Each value is one atom's, in one small model, and atoms of one bonding differ by a few tenths of an eV in a glass. The core is frozen but for the hole."], "members": [{"member": "interstitial H, 2.6 Å into the amorphous Al₂O₃ from interface 1: O278, bonded to the added H, with bonds to two Al and one H", "HSE06": 2.59, "r²SCAN": 2.56, "PBEsol": 2.4}, {"member": "interstitial H, 2.6 Å into the amorphous Al₂O₃ from interface 1: O281, 4.3 Å from the defect's centre, with bonds to three Al", "HSE06": 0.3, "r²SCAN": 0.3, "PBEsol": 0.29}], "agreement": {"margin": 0.1, "all methods": {"on_each_member's_sign": {"agree": 2, "disagree": 0}, "on_each_pair's_order": {"agree": 1, "disagree": 0}}, "r²SCAN against HSE06": {"on_each_member's_sign": {"agree": 2, "disagree": 0}, "on_each_pair's_order": {"agree": 1, "disagree": 0}, "mean_difference": -0.015, "mean_absolute_difference_as_percent_of_the_mean_size": 1.0}, "PBEsol against HSE06": {"on_each_member's_sign": {"agree": 2, "disagree": 0}, "on_each_pair's_order": {"agree": 1, "disagree": 0}, "mean_difference": -0.1, "mean_absolute_difference_as_percent_of_the_mean_size": 6.9, "mean_absolute_difference_in_changes_between_members_as_percent_of_their_mean_size": 7.9}}}, {"quantity": "the change that the defect makes in an atom's Al 2p binding energy, in eV, with the defect in charge −1", "methods_and_checks": ["XPS binding energies by ΔSCF in VASP 6.6.1, with plane waves to 420 eV and PAW potentials, in the screened hybrid HSE06, the meta-GGA r²SCAN and the GGA PBEsol, each self-consistent. A binding energy is the total energy with one core electron taken from one atom, less the ground state's, with the atoms held. The valence electrons relax about the hole. The hole is spherical and has no spin, and the other core electrons are frozen, so there are no multiplets, spin–orbit splittings, satellites or widths. The structures were relaxed beforehand in our DFT code's HSE06. The runs have the one k-point (¼, ¼, ¼). The electron leaves the cell, and the hole's periodic images are removed by this study's own solution of Komsa and Pasquarello's model, with the layers' calculated optical permittivities. That leaves a lone hole at its nearest interface, with the thick layer on each side going on for ever, and with any layer of under 8.5 Å between them as it is. No layer has free carriers. The defect has the lowest form that a search found near its site, from starts that were built by rule or proposed by learned potentials. It's named as it was built, and its bonds show what it became. Only a few of the added and near atoms have a hole. Most near ones were picked for a bond to an added atom or for the largest change of their potential in our DFT code, so they aren't typical. Each charge has the spin that a search for lower electronic states found in our DFT code, and keeps it with the hole. Of the charges that stayed at the defect, those given are up to three that HSE06 has lowest as the Fermi level crosses the gap of GaN, with the one at its top, and the neutral one of a bare O vacancy. None under −4 was tried, and those over +4 only for some impurities and added protons. The defect's own images are removed by that model too, with static permittivities, and its cell is lined up with the clean stack at the far atoms. Each binding energy is calculated as a difference from the same line in a gas, and put on an absolute scale by the measured Al 2p at 79.33 eV in Al(C₅H₇O₂)₃ (as given in Schaaf, Lawrence Berkeley Laboratory preprint LBL-4176, 1975, on an old scale that is probably about 0.2 eV low). A shift uses no measured value. The valence edge of GaN is its bulk's, at the layer's middle in the clean stack, in each functional's own bands, and a crystal's includes spin–orbit coupling. Its distance from this cell's last filled level is our DFT code's, with r²SCAN's for PBEsol. A measurement from the Fermi level is higher by that level's height over the edge. Against measurements, this study's HSE06 values (r²SCAN's at metals) were off on average by 0.32 eV (28.4%) in 55 shifts of atoms at interfaces or defects (with the right sign in 50 of the 51 of 0.3 eV or more), 0.33 eV (12.1%) in 16 shifts between layers (with the right sign in 16 of the 16 of 0.3 eV or more) and 0.42 eV (42% of a typical shift of 1 eV) in 38 lines counted from another element's or from a metal's Fermi level. Our marks are 25% with nine right signs in ten for each of the first two groups, and 0.5 eV for the third. By those, the first misses. Without GeO₂'s values, whose miss led us to change Ge's PAW file, the first group was 0.29 eV (26.6%) off, and the first misses. 49 more measured values have no calculated one. A measured peak's assignment to a bonding is itself often inferred, and some were measured on another shell, as Ga's and Ge's 3d. As a test of the frozen core, HSE06's shifts between gas molecules were set against all-electron ΔSCF in PySCF: Al 2p was, on average over 2 shifts, 0.15 eV (12%) off. Each value is one atom's, in one small model, and atoms of one bonding differ by a few tenths of an eV in a glass. The core is frozen but for the hole."], "members": [{"member": "interstitial H, 3.3 Å into the amorphous Al₂O₃ from interface 1: Al178, bonded to the added H, with bonds to three O and one H", "note": "With the defect in charge −1, 4 bonds beyond the defect's own atoms have formed or broken, so the changes include a rearrangement of the stack.", "HSE06": -0.56, "r²SCAN": -0.56, "PBEsol": -0.53}, {"member": "interstitial H, 3.3 Å into the amorphous Al₂O₃ from interface 1: Al218, 4.1 Å from the defect's centre, with bonds to four O", "note": "With the defect in charge −1, 4 bonds beyond the defect's own atoms have formed or broken, so the changes include a rearrangement of the stack.", "HSE06": 0.06, "r²SCAN": 0.06, "PBEsol": 0.06}, {"member": "interstitial H, 4.2 Å into the amorphous Al₂O₃ from interface 1: Al178, bonded to the added H, with bonds to four O and one H", "HSE06": -1.45, "r²SCAN": -1.41, "PBEsol": -1.35}], "agreement": {"margin": 0.1, "all methods": {"on_each_member's_sign": {"agree": 2, "disagree": 0, "too_close_to_tell": 1}, "on_each_pair's_order": {"agree": 3, "disagree": 0}}, "r²SCAN against HSE06": {"on_each_member's_sign": {"agree": 2, "disagree": 0, "too_close_to_tell": 1}, "on_each_pair's_order": {"agree": 3, "disagree": 0}, "mean_difference": 0.0133, "mean_absolute_difference_as_percent_of_the_mean_size": 1.9, "mean_absolute_difference_in_changes_between_members_as_percent_of_their_mean_size": 2.6}, "PBEsol against HSE06": {"on_each_member's_sign": {"agree": 2, "disagree": 0, "too_close_to_tell": 1}, "on_each_pair's_order": {"agree": 3, "disagree": 0}, "mean_difference": 0.0433, "mean_absolute_difference_as_percent_of_the_mean_size": 6.3, "mean_absolute_difference_in_changes_between_members_as_percent_of_their_mean_size": 6.6}}}, {"quantity": "the change that the defect makes in an atom's O 1s binding energy, in eV, with the defect in charge −1", "methods_and_checks": ["XPS binding energies by ΔSCF in VASP 6.6.1, with plane waves to 420 eV and PAW potentials, in the screened hybrid HSE06, the meta-GGA r²SCAN and the GGA PBEsol, each self-consistent. A binding energy is the total energy with one core electron taken from one atom, less the ground state's, with the atoms held. The valence electrons relax about the hole. The hole is spherical and has no spin, and the other core electrons are frozen, so there are no multiplets, spin–orbit splittings, satellites or widths. The structures were relaxed beforehand in our DFT code's HSE06. The runs have the one k-point (¼, ¼, ¼). The electron leaves the cell, and the hole's periodic images are removed by this study's own solution of Komsa and Pasquarello's model, with the layers' calculated optical permittivities. That leaves a lone hole at its nearest interface, with the thick layer on each side going on for ever, and with any layer of under 8.5 Å between them as it is. No layer has free carriers. The defect has the lowest form that a search found near its site, from starts that were built by rule or proposed by learned potentials. It's named as it was built, and its bonds show what it became. Only a few of the added and near atoms have a hole. Most near ones were picked for a bond to an added atom or for the largest change of their potential in our DFT code, so they aren't typical. Each charge has the spin that a search for lower electronic states found in our DFT code, and keeps it with the hole. Of the charges that stayed at the defect, those given are up to three that HSE06 has lowest as the Fermi level crosses the gap of GaN, with the one at its top, and the neutral one of a bare O vacancy. None under −4 was tried, and those over +4 only for some impurities and added protons. The defect's own images are removed by that model too, with static permittivities, and its cell is lined up with the clean stack at the far atoms. Each binding energy is calculated as a difference from the same line in a gas, and put on an absolute scale by the measured O 1s at 539.9 eV in H₂O (as given in Huang, J. Chem. Theory Comput., 20, 7990, 2024). A shift uses no measured value. The valence edge of GaN is its bulk's, at the layer's middle in the clean stack, in each functional's own bands, and a crystal's includes spin–orbit coupling. Its distance from this cell's last filled level is our DFT code's, with r²SCAN's for PBEsol. A measurement from the Fermi level is higher by that level's height over the edge. Against measurements, this study's HSE06 values (r²SCAN's at metals) were off on average by 0.32 eV (28.4%) in 55 shifts of atoms at interfaces or defects (with the right sign in 50 of the 51 of 0.3 eV or more), 0.33 eV (12.1%) in 16 shifts between layers (with the right sign in 16 of the 16 of 0.3 eV or more) and 0.42 eV (42% of a typical shift of 1 eV) in 38 lines counted from another element's or from a metal's Fermi level. Our marks are 25% with nine right signs in ten for each of the first two groups, and 0.5 eV for the third. By those, the first misses. Without GeO₂'s values, whose miss led us to change Ge's PAW file, the first group was 0.29 eV (26.6%) off, and the first misses. 49 more measured values have no calculated one. A measured peak's assignment to a bonding is itself often inferred, and some were measured on another shell, as Ga's and Ge's 3d. Of the shifts in the first two groups, O's 12 were 0.50 eV (32.1%) off. As a test of the frozen core, HSE06's shifts between gas molecules were set against all-electron ΔSCF in PySCF: O 1s was, on average over 15 shifts, 0.02 eV (1%) off. Each value is one atom's, in one small model, and atoms of one bonding differ by a few tenths of an eV in a glass. The core is frozen but for the hole."], "members": [{"member": "interstitial H, 3.3 Å into the amorphous Al₂O₃ from interface 1: O278, 4.3 Å from the defect's centre, with bonds to three Al", "note": "With the defect in charge −1, 4 bonds beyond the defect's own atoms have formed or broken, so the changes include a rearrangement of the stack.", "HSE06": -0.09, "r²SCAN": -0.08, "PBEsol": -0.08}, {"member": "interstitial H, 4.2 Å into the amorphous Al₂O₃ from interface 1: O278, 3.0 Å from the defect's centre, with bonds to three Al", "HSE06": -0.51, "r²SCAN": -0.49, "PBEsol": -0.47}, {"member": "interstitial H, 4.2 Å into the amorphous Al₂O₃ from interface 1: O281, 2.5 Å from the defect's centre, with bonds to three Al", "HSE06": -1.05, "r²SCAN": -1.03, "PBEsol": -0.97}], "agreement": {"margin": 0.1, "all methods": {"on_each_member's_sign": {"agree": 2, "disagree": 0, "too_close_to_tell": 1}, "on_each_pair's_order": {"agree": 3, "disagree": 0}}, "r²SCAN against HSE06": {"on_each_member's_sign": {"agree": 2, "disagree": 0, "too_close_to_tell": 1}, "on_each_pair's_order": {"agree": 3, "disagree": 0}, "mean_difference": 0.0167, "mean_absolute_difference_as_percent_of_the_mean_size": 3.0, "mean_absolute_difference_in_changes_between_members_as_percent_of_their_mean_size": 1.0}, "PBEsol against HSE06": {"on_each_member's_sign": {"agree": 2, "disagree": 0, "too_close_to_tell": 1}, "on_each_pair's_order": {"agree": 3, "disagree": 0}, "mean_difference": 0.0433, "mean_absolute_difference_as_percent_of_the_mean_size": 7.9, "mean_absolute_difference_in_changes_between_members_as_percent_of_their_mean_size": 7.3}}}]}